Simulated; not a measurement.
{"property": "adsorption energy", "adsorbate": "CO2", "adsorbate_name": "carbon dioxide", "adsorbate_formula": "CO2", "surface": "bare Cu₂O(111)", "series": ["Adsorption of oxidants on bare Cu₂O(111), changing the oxidant", "Adsorption of CO2 on bare oxides, changing the oxide"], "definition": "The energy of the slab with one adsorbate, less those of the relaxed clean slab and the free adsorbate, so that a negative one means binding. It has no zero-point, thermal or spin–orbit term.", "method": "Plane-wave PAW DFT, with a dipole correction and Gaussian smearing of 0.01 eV, extrapolated to none. r²SCAN+rVV10 relaxed the slabs at a cutoff of 570 eV with the Γ point. rev-vdW-DF2, RPBE-D3, HSE06-D3 and ωB97M-V are self-consistent single points on those structures, at 510 eV (570 for ωB97M-V). D3 is the dftd3 library's, with zero damping for RPBE and Becke–Johnson damping for HSE06. The free adsorbate is in a box, at Γ. The DFT code's cutoffs are the middle of a smooth edge, and its single points have its search for lower electronic states. The slab's runs have no spin, and that with the adsorbate was tested for a magnetic state.", "slab": "The slab was cut from the bulk crystal, with 4 trilayers, of which the lowest 2 are held. Its back is bare and relaxed. Its cell has 32 O and 64 Cu, and one adsorbate on one side, which is 0.81 per nm².", "search": "The learned potential PET-MAD with D3 proposed poses from 80 starts and 24 further moves. DFT took a few steps in 10 trials, and went on to relax 4. The search was for the whole molecule, and didn't look for its reactions, whose products may lie much lower. Starts were put in contact, so a barrier may lie between the gas and a structure here.", "known_errors": "Against 25 measured energies of small molecules on bare MgO, TiO₂ and ZnO, r²SCAN+rVV10 passed our check. It missed them by 0.12 eV on average (20% of their mean), always binding too strongly, and changes between like cases by 0.08 eV (23%). The other methods' errors in the energies were 9% in rev-vdW-DF2, 17% in RPBE-D3, 24% in HSE06-D3 and 19% in ωB97M-V. In 76 adsorptions of molecules on silicon and, less often, its oxide and nitride, mostly weak ones, the mean differences from our values corrected to CCSD(T) were 8% (0.05 eV) for r²SCAN+rVV10, 10% for rev-vdW-DF2, 12% for ωB97M-V, 15% for RPBE-D3 and 17% for HSE06-D3. In 70 random cases, two searches that were at least as thorough as this one differed by over 0.05 eV in five (by up to 1.2 eV, or about 50%), and in a sixth only one of them found a minimum with the molecule whole. So a lower structure is missed in a few per cent or more. In 25 cases, 1.3 to 2 times the area moved the energy by 0.02 eV on average (1%), and 0.19 at most. In 27 cases on nine crystalline faces, a slab half as thick again moved it by 0.01 eV on average (1%) and 0.08 at most, but on rutile TiO₂(110) the thickness moved it by up to 0.3 eV (12%).", "notes": ["This is the stoichiometric face, whose singly bonded Cu have sunk sideways, 1.6 Å from their sites, and move easily. A face without them may be more stable, and wasn't tried.", "The energies here count from a higher, metastable form."], "doubts": ["Some of these results are doubtful; see the notes after them."], "adsorption_energy_eV": {"r²SCAN+rVV10": -0.38, "rev-vdW-DF2": -0.25, "RPBE-D3": -0.15, "HSE06-D3": -0.36, "ωB97M-V": -0.44}, "agreement": "The 5 functionals agree on the sign. They span 0.29 eV, or 76% of r²SCAN+rVV10's value.", "in_r²SCAN+rVV10": {"geometry": {"about": "A bond here is a distance within 0.4 Å of the sum of two covalent radii, or 0.3 Å with H.", "binding": "1 of its O is bonded to 1 Cu of the surface.", "bonds_to_the_surface": {"adsorbate O (which had bonds to 1 C) to surface Cu (which had bonds to 1 O)": {"ang": [2.12], "bond_index_ICOBI": [0.12]}}, "height_of_its_lowest_O_over_the_outermost_O_ang": 1.4, "its_most_changed_bonds_free_and_adsorbed_ang": {"C–O": [[1.16, 1.173], [1.16, 1.153]]}, "largest_move_in_the_slab_but_for_H_ang": {"Cu": 1.0}, "shortest_distance_to_its_periodic_images_ang": 10.18}, "parts_of_the_energy_eV": {"straining_the_slab": 0.12, "straining_the_adsorbate": 0.01, "joining_the_two_in_those_shapes": -0.51}, "rVV10's_term_within_the_whole_eV": -0.16, "bader_charges_e": {"net_on_the_adsorbate's_atoms": -0.02, "at_its_closest_bonds_before_and_after": {"adsorbate O (which had bonds to 1 C)": [-1.17, -1.22], "surface Cu (which had bonds to 1 O)": [0.32, 0.5]}}, "dipole_of_the_free_adsorbate_debye": 0.0, "shift_of_the_vacuum_level_on_adsorption_eV": -0.41, "vibrations": {"about": "Harmonic and unscaled. The slab is fixed but for atoms bonded to the adsorbate (unless 6.5 or more times as heavy as their partner), so some modes are partly the slab's. The zero-point change is with all of it fixed. The adsorbed list has only modes with over 12% of their kinetic energy on the adsorbate. Modes against the surface are rough, and those under 100 cm⁻¹ aren't listed.", "free_per_cm": [2416, 1361, 668, 668], "adsorbed_per_cm": [2385, 1335, 619, 606, 228, 150], "change_of_zero_point_energy_on_adsorption_eV": 0.01}, "other_relaxed_structures": [{"binding": "1 of its O is bonded to 1 Cu of the surface; its C is bonded to 1 O of the surface.", "closest_bonds": ["adsorbate O (which had bonds to 1 C) to surface Cu (which had bonds to 1 O), 1.88 Å", "adsorbate C (which had bonds to 2 O) to surface O (which had bonds to 3 Cu), 1.54 Å"], "energy_from_the_same_zero_eV": -0.27}], "structure": {"about": "In Å, from the slab's nearest atom, with z along the outward normal.", "cell_ang": [[11.965, 0.0, 0.0], [-5.982, 10.362, 0.0], [0.0, 0.0, 26.0]], "adsorbate": ["O 2.38 0.93 3.02", "C 1.45 0.46 2.53", "O 0.50 -0.04 2.05"], "nearest_atoms_of_the_slab": ["Cu 0.00 0.00 0.00", "Cu 2.11 2.47 0.10", "O 0.60 3.12 0.83", "Cu -1.19 -2.22 -0.01", "Cu 2.11 -2.26 -0.07", "Cu -0.96 2.50 0.16", "Cu 3.82 -0.11 -0.04", "O 3.69 -1.77 0.64", "Cu -2.62 0.05 0.02", "O 3.70 1.71 -0.40", "O 0.44 -2.98 -0.38", "O 0.55 0.57 -1.73", "O -2.75 -1.63 0.67"]}}, "orbital_levels_from_the_vacuum_eV": {"about": "A thin slab's edges differ from a thick crystal's, and may be those of either face. An empty level within 1.2 eV of the vacuum is left out.", "r²SCAN+rVV10": {"clean_slab_over_the_whole_zone": {"highest_filled": -5.16, "lowest_empty": -4.29}, "free_adsorbate": {"highest_filled": -9.39}, "with_the_adsorbate_on_the_mesh": {"highest_filled": -4.79, "lowest_empty": -3.9, "shares_of_those_on_the_adsorbate": [0.0, 0.0]}}, "HSE06": {"clean_slab_over_the_whole_zone": {"highest_filled": -5.8, "lowest_empty": -3.76}, "free_adsorbate": {"highest_filled": -10.29}, "with_the_adsorbate_on_the_mesh": {"highest_filled": -5.4, "lowest_empty": -3.36, "shares_of_those_on_the_adsorbate": [0.0, 0.01]}}}, "notes_on_the_results": {"doubts": ["An atom of the slab more than 5 Å from the adsorbate moved by 0.6 Å, so the value may depend on the size of the cell."]}, "runs_below": "They are those on the slab with its adsorbate, and any that ran out of memory. The references' had like inputs, and are left out with their warnings. The first steps were stopped after six on purpose, which the DFT code can call a failure.", "run_times": ["search for poses with the learned potential PET-MAD-S 1.6.0 and D3 (99 atoms): 699 s on 16 vCPUs (AMD EPYC).", "r²SCAN+rVV10 first steps from several poses in the DFT code, 3 runs (99 atoms): 254 to 666 s each on 8 vCPUs (AMD EPYC, Intel Xeon).", "r²SCAN+rVV10 relaxation, 3 runs (99 atoms): 122 to 413 s each on 8 vCPUs (AMD EPYC, Intel Xeon).", "r²SCAN+rVV10 forces at displaced structures, for vibrations, in the DFT code (99 atoms): 574 s on 8 vCPUs (AMD EPYC).", "r²SCAN+rVV10 single point, 3 runs (99 atoms): 155 to 464 s each on 8 vCPUs (AMD EPYC).", "rev-vdW-DF2 and RPBE single points (99 atoms): 78 s on 8 vCPUs (AMD EPYC).", "HSE06 single point (99 atoms): 1,238 s on 8 vCPUs (Intel Xeon).", "ωB97M-V single point (99 atoms): 5,264 s on 8 vCPUs (Intel Xeon)."]}